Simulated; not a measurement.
{"formula": "MgTi", "space_group": "Cmme", "property": "optical response and colour of a metal", "method": {"name": "r²SCAN", "program": "dft", "known_error": "In our tests on 21 metals, its reflectance near 633 nm missed the measured one by 4 percentage points in the median, but by 19 to 28 in copper, TiN and AuAl₂, and in an earlier test by 38 in VN."}, "notes": ["The spectrum is that of independent particles, without local fields or spin–orbit coupling. The free electrons' damping isn't calculated, but taken as 0.1 eV. The transitions between bands are smeared by 0.1 eV, and their lifetimes, which would smooth peaks and dips, are left out.", "A reflectance is a flat surface's at normal incidence, and the colour is that of its mirror reflection in daylight. They and ε are means over polarisations. The film is free-standing and has that mean ε, and the sunlight is AM1.5G. The sphere is far smaller than the wavelength, and a value for a range is a mean over photon energy. The dip is the lowest clear local minimum from 390 to 750 nm, and its place is only rough.", "The lowest plasmon is taken as the first energy at which ε₁ rises through zero with an ε₂ under 2, or under 5 if that zero is sharp. The strongest peak of energy loss can lie far higher. Over 8 eV ε₁ often grazes zero, so the plasmon can be many eV wide, and another zero could have counted. Its energy hasn't been tested against measurement."], "caution": "The crystal's structure or ground state is in some doubt; see the notes after the results.", "structure": {"cell": {"a": 4.03, "b": 4.128, "c": 9.349}, "sites": [["Mg", "4g", 0, 0.25, 0.1343], ["Ti", "4g", 0, 0.25, 0.6036]], "relaxed_in": "r²SCAN", "starting_structure": "a calculated one from the Alexandria database"}, "values": {"unscreened_plasma_energy_of_free_electrons_eV": 3.55, "least_unscreened_plasma_energy_over_polarisations_eV": 2.62, "polarisation_of_plasmon_and_onset": "along b", "lowest_plasmon_eV": 12.45, "interband_onset_eV": null, "reflectance_percent": {"450 nm": 65, "550 nm": 67, "633 nm": 62, "650 nm": 62}, "permittivity_at_633_nm": {"ε1": -1.5, "ε2": 32}, "dip_in_reflectance": {"wavelength_nm": 480, "reflectance_percent": 62}, "interband_ε2": {"0.5 eV": 31, "0.75 eV": 44, "1 eV": 49, "1.25 eV": 40, "1.5 eV": 38, "2 eV": 33, "3 eV": 14, "5 eV": 6.1}, "plasmonic_quality_−ε1/ε2_at_633_nm": 0.05, "colour_CIELAB": {"L*": 85, "a*": -1, "b*": 1, "C*": 1}, "sunlight_absorbed_by_an_opaque_piece_percent": 36, "daylight_through_a_10_nm_film_percent": 14, "width_of_hyperbolic_range_eV": 0.0, "absorption_of_a_small_sphere_in_water_um2_per_um3": {"400 to 700 nm": 11, "700 to 1350 nm": 3.6}, "mean_interband_ε2_from_800_to_2500_nm": 42}, "ground_state": {"method": "r²SCAN", "program": "dft", "energy_above_hull_meV_per_atom": 28, "magnetic_order": "none"}, "notes_on_the_results": {"notes": ["The free electrons' plasma energy is 3.55 eV (3.8 along a, 4.0 along b and 2.6 along c). The plasmon is given for light polarised along b, where the crystal conducts best. That polarisation's ε₁ first rises through zero at 0.54 eV, but with an ε₂ of 38 that is too damped to count as a plasmon. The lowest zero that is sharp, or has little loss, is the plasmon at 12.45 eV.", "Up to 8 eV, the mean ε₂ of the transitions between bands has local peaks of 49 at 0.9 eV, 11 at 3.7 eV and 7.5 at 5.2 eV. For light polarised along b, the ε₂ of the transitions between bands is already over 1 at 0.3 eV, the lowest energy that is looked at, so no onset is given. A clear window, in which it stays under 1 just above the plasmon, is looked for only where the plasmon lies under 5 eV.", "At 633 nm, by axis, ε is 3.3 + 33i along a, 0.67 + 34i along b and −8.5 + 30i along c. Depending on the polarisation, it reflects 60% along a, 62% along b and 65% along c, a contrast of 5 points.", "Between 0.5 and 5 eV, a small sphere of it in water absorbs with its most prominent peak at 4.76 eV, where its cross-section for each volume is 115 μm² per μm³ and ε is −3.3 + 4.0i for the polarisation that absorbs most. The sphere's plasmon needs ε₁ near −3.5 and a small ε₂.", "From 1.67 eV to 2.02 eV, ε₁ is negative for one polarisation and positive for another, and that is the widest of several such stretches. But to count as hyperbolic it has to be larger in size than ε₂ in both, and no such range is 0.05 eV wide. Within that stretch it comes nearest at 1.92 eV, where ε is 3.6 + 31i along a, 1.3 + 33i along b and −8.2 + 31i along c.", "The remaining notes are on the crystal's structure and ground state.", "Learned potentials relaxed some other structures of this formula and put them higher, and DFT didn't calculate them, so one may still be lower."]}, "run_times": {"this_property": ["r²SCAN single point with independent-particle optics (4 atoms, 726 k-points, 34 empty bands, k·p interpolation between the k-points): 7.3 min on 4 vCPUs (AMD EPYC)."]}}